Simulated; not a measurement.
{"formula": "Cs3LaCl6", "space_group": "C2/c", "property": "spin–orbit splittings at the band edges", "method": {"name": "r²SCAN with spin–orbit coupling", "program": "dft", "known_error": "In our tests on 11 semiconductors with no atom heavier than tellurium, r²SCAN's split-off energies were typically 5% under the measured ones (in Carrier and Wei, arXiv:cond-mat/0403409), while its gaps are usually too narrow, and its spin splittings have had only one test against measurement (Sakano et al., arXiv:1205.3005)."}, "notes": ["The bands, and so the gap, were made self-consistent with spin–orbit coupling, with no atom moved.", "The crystal has an inversion, which with time reversal keeps every level twofold, so no band's spins are split.", "Coordinates of k are in the reciprocal axes of the conventional cell.", "The remaining notes are on the crystal's structure and ground state.", "The gap of a halide in r²SCAN+rVV10 is typically 25 to 35% too narrow, by our tests."], "structure": {"cell": {"a": 27.244, "b": 8.221, "c": 13.04, "beta": 99.11}, "sites": [["Cs", "8f", 0.0494, 0.2074, 0.9227], ["Cs", "8f", 0.1552, 0.1863, 0.6445], ["Cs", "8f", 0.1597, 0.3208, 0.2966], ["La", "4c", 0.25, 0.25, 0], ["La", "4e", 0, 0.2966, 0.25], ["Cl", "8f", 0.0575, 0.2584, 0.442], ["Cl", "8f", 0.0598, 0.0564, 0.1807], ["Cl", "8f", 0.0593, 0.4486, 0.6992], ["Cl", "8f", 0.1728, 0.0411, 0.9179], ["Cl", "8f", 0.171, 0.4498, 0.0303], ["Cl", "8f", 0.2494, 0.1077, 0.1946]], "relaxed_in": "r²SCAN+rVV10", "starting_structure": "a calculated one from the Materials Project"}, "values": {"r²SCAN_gap_without_the_coupling_eV": 5.16, "r²SCAN_gap_with_the_coupling_eV": 5.09, "valence_top_at": "near k = (0.92, 0.42, 0)", "conduction_bottom_at": "near k = (0.92, 0.42, 0)", "valence_spin_splitting_meV": 0, "valence_spin_splitting_coefficient_α_eV_Å": 0, "conduction_spin_splitting_meV": 0, "conduction_spin_splitting_coefficient_α_eV_Å": 0}, "ground_state": {"method": "r²SCAN+rVV10", "program": "dft", "energy_above_hull_meV_per_atom": 18, "magnetic_order": "none"}, "notes_on_the_results": {"notes": ["Without the coupling, neither edge is a threefold level that lies clear of the other bands, so no split-off energy is given."]}, "run_times": {"this_property": ["r²SCAN single point, 2 runs (40 atoms): 7 s (9 k-points) and 20 s (36 k-points) on 16 vCPUs (AMD EPYC).", "r²SCAN single point with band energies, 2 runs (40 atoms, 9 k-points): 34 s (bands at 31 k-points) and 40 s (bands at 46 k-points) on 16 vCPUs (AMD EPYC).", "r²SCAN+SOC single point with band energies (40 atoms, 9 k-points, with a search for the band edges over many further k-points): 60 s on 16 vCPUs (AMD EPYC).", "Together these used 43 vCPU-minutes."]}}